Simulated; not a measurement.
{"formula": "GdMnO3", "space_group": "Pnma", "property": "relaxed structure and ground state", "method": {"name": "r²SCAN+rVV10", "program": "dft", "in_general": "The crystal is relaxed with density functional theory in a plane-wave PAW code, using r²SCAN+rVV10, with spin. That is r²SCAN, a meta-GGA functional, with the nonlocal rVV10 term for dispersion forces. DFT starts from a learned potential's guess (PET-MAD or PET-OMat) where that lies near the starting structure, and from the starting structure too where the guess goes far. A few collinear magnetic orders are tried wherever a moment survives, and the relaxation keeps the starting symmetry unless such an order lowers it. All this is at 0 K, for perfectly ordered crystals, without zero-point energy, spin–orbit coupling or a Hubbard U.", "caveats": ["The ground state's runs didn't search the filling of the open d or f shell, so a state of lower energy, perhaps with a gap, may have been missed."]}, "values": {"volume_Å3_per_atom": 11.46, "density_g_per_cm3": 7.54, "formation_energy_eV_per_atom": -3.045, "cohesive_energy_eV_per_atom": 6.3, "band_gap_eV": 0.0, "magnetic_order": "ferrimagnetic", "net_spin_moment_μB_per_formula_unit": 3.0, "largest_atomic_spin_moment_μB": 6.85}, "structure": {"cell": {"a": 5.793, "b": 7.446, "c": 5.311}, "sites": [["Gd", "4c", 0.0774, 0.25, 0.4831], ["Mn", "4a", 0, 0, 0], ["O", "4c", 0.4692, 0.25, 0.6032], ["O", "8d", 0.1794, 0.5503, 0.7059]], "relaxed_in": "r²SCAN+rVV10", "starting_structure": "a measured one from the Crystallography Open Database", "before_relaxation": {"space_group": "Pnma", "cell": {"a": 5.866, "b": 7.431, "c": 5.318}, "sites": [["Gd", "4c", 0.0807, 0.25, 0.4834], ["Mn", "4a", 0, 0, 0], ["O", "4c", 0.471, 0.25, 0.603], ["O", "8d", 0.1754, 0.5508, 0.7057]]}}, "measured": ["Measured at an unlisted temperature: a = 5.866 Å, b = 7.431 Å and c = 5.318 Å (Mori et al., Materials Letters 54, 238, 2002; COD 1531806). The relaxed volume is 1.2% smaller. In the measured cell, the relaxed fractional coordinates put every atom within 0.03 Å of its measured place."], "notes_on_the_results": {"notes": ["Relaxed GdMnO₃: space group Pnma, 20 atoms in the primitive cell, 11.46 Å³ per atom, 7.54 g/cm³", "Neighbours: Gd has 8 O at 2.28 to 2.60 Å [1 more O at 3.18 Å]. Mn has 6 O (2 at 1.91, 2 at 1.95 and 2 at 2.19 Å) [MnO₆ octahedron, uneven bonds, angles 87 to 93°]. O1 has 2 Mn at 1.95 Å (146° apart) and 2 Gd at 2.28 and 2.36 Å. O2 has 2 Mn at 1.91 and 2.19 Å and 3 Gd (1 at 2.33, 1 at 2.52 and 1 at 2.60 Å). The shortest Gd–Mn distance is 3.08 Å, Mn–Mn 3.72 Å and Gd–Gd 3.81 Å.", "Formation energy: −3.045 eV per atom, from ferromagnetic hcp Gd (space group P6_3/mmc), antiferromagnetic δ-Mn (space group Im-3m, lower in r²SCAN+rVV10 than its usual form) and O₂ molecules.", "Magnetism: undecided, since the lowest states are too close to rank with confidence. One has a net moment of 0.5 μB per formula unit, and the results here are for another, which is ferrimagnetic, with a net moment of 3.00 μB per formula unit (μ₀M = 0.610 T). Spins are opposed in all of the Gd–Mn pairs at 3.08 Å and in all at 3.20 Å. The pairs of Mn spins that O bridges at over 140° are Mn–O–Mn at 3.72 Å (146°) and 3.93 Å (147°). The moments within atomic spheres, whose radii are about 0.4 of each atom's shortest bond and so grow with it, are Gd 6.85, Mn −3.27, O1 −0.05, O2 −0.08 μB.", "This is the lowest state found from 37 collinear starts. On the structure relaxed from parallel spins, rougher runs with fewer k-points give the states these energies in meV per Gd or Mn atom, by the share of pairs that are opposed: this order (none of Mn–Mn at 3.72 Å, none at 3.93 Å, none of Gd–Gd at 3.81 Å, none at 3.83 Å and all of Gd–Mn at 3.08 Å), −14.4; none of Mn–Mn at 3.72 Å, none at 3.93 Å, half of Gd–Gd at 3.81 Å, half at 3.83 Å and 3/4 of Gd–Mn at 3.08 Å, −11.2; all of Mn–Mn at 3.72 Å, none at 3.93 Å, all of Gd–Gd at 3.81 Å, all at 3.83 Å and half of Gd–Mn at 3.08 Å, −10.9; parallel, 0; all of Mn–Mn at 3.72 Å, all at 3.93 Å, all of Gd–Gd at 3.81 Å, all at 3.83 Å and half of Gd–Mn at 3.08 Å, +14.0. With the full k-points, and relaxed only where that promised a gain, this state lies 14.4 meV per Gd or Mn atom below parallel spins. Relaxing this order promised next to no gain, so its structure is the one to which the parallel start relaxed. The list leaves out further states, from −10.6 up.", "Band gap (r²SCAN+rVV10): none, or under 0.05 eV, as the valence and conduction bands touch or nearly do. The density of states at the Fermi level, averaged over about 0.1 eV, is 0.04 per eV per atom. Its spin polarisation is 100%, in favour of the minority spin. It is a half-metal: the majority spin has a gap of 3.55 eV, with the Fermi level 2.38 eV above the gap's lower edge."]}, "run_times": {"this_calculation": ["r²SCAN+rVV10 single point (20 atoms, 54 k-points, spin-polarised): 39 s on 4 vCPUs (Intel Xeon).", "r²SCAN+rVV10 single point, 43 runs (spin-polarised): from 6 s (20 atoms, 90 k-points, light settings) to 3.4 min (40 atoms, 200 k-points) on 16 vCPUs, summing to 16 min.", "r²SCAN+rVV10 relaxation, 3 runs (spin-polarised): from 14 s (20 atoms, 72 k-points, 6 steps) to 72 s (40 atoms, 48 k-points, 6 steps) on 16 vCPUs (AMD EPYC), summing to 1.9 min.", "r²SCAN+rVV10 single point with band energies, 3 runs (20 atoms, 400 k-points, spin-polarised): from 27 s (bands at 14 k-points) to 38 s (bands at 181 k-points) on 16 vCPUs (AMD EPYC), summing to 92 s.", "Together these used 5.1 vCPU-hours."]}}